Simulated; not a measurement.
{"formula": "Zr2TiPd", "space_group": "P4/mmm", "property": "orbital make-up of the electronic states", "method": {"name": "r²SCAN, with Löwdin's projections of the states", "program": "our DFT code", "known_error": "In our tests on 61 crystals, our DFT code and VASP agreed within 0.05 eV on a centre and 1 point on a share nine times in ten, but another choice of orbitals often changes a share by 10 to 60% of itself, and typically moves a centre by 0.1 eV, or by 0.3 for an early metal's d and 0.7 for a metal's p."}, "notes": ["Our DFT code projects the states on free atoms' orbitals, made orthogonal by Löwdin's method, and our own script averages over energy, so counts and shares are approximate.", "A shell's centre is the mean energy of the middle 80% of its filled states, over all its element's atoms, and its marks are the means around their 10% and 90% points. Its count includes its share of the bonds, so a formally empty shell has one too.", "Energies are from the Fermi level, and states are counted down to −12 eV, or −17 for Zr 4d and Ti 3d. A shell may have gaps between its marks, so its centre is a mean and needn't be a level. Weight in a distant band can pull a mark far out, and the centre too.", "Densities of states are of both spins, and are converged to about 5%, except beside narrow peaks and in dips. Those at the Fermi level are averaged over about 0.1 eV, so beside a steep edge they take in its tail.", "The rest of the states lies in shells that aren't named, such as most elements' outer s, or in no orbital, as between the atoms. Most metals' empty p shells aren't projected on, so their neighbours' counts and shares take in part of that weight."], "caution": "The crystal's structure or ground state is in some doubt; see the notes after the results.", "structure": {"cell": {"a": 3.363, "c": 6.844}, "sites": [["Zr", "2g", 0, 0, 0.2555], ["Ti", "1c", 0.5, 0.5, 0], ["Pd", "1d", 0.5, 0.5, 0.5]], "relaxed_in": "r²SCAN", "starting_structure": "a calculated one from the Alexandria database"}, "values": {"filled_shells": {"Zr 4d": {"electrons_per_atom": 3.1, "centre_eV": -1.77, "lower_mark_eV": -4.2, "upper_mark_eV": -0.4}, "Ti 3d": {"electrons_per_atom": 2.9, "centre_eV": -1.11, "lower_mark_eV": -2.4, "upper_mark_eV": -0.4}, "Pd 4d": {"electrons_per_atom": 9.2, "centre_eV": -3.87, "lower_mark_eV": -4.6, "upper_mark_eV": -2.4}}, "states_at_the_fermi_level_per_eV_per_atom": 0.82, "mean_states_per_eV_per_atom_in_ranges_from_the_fermi_level": {"−1.5 to 0 eV": 1.16, "−0.3 to 0 eV": 0.79, "0 to 0.3 eV": 0.93, "0 to 1.5 eV": 1.05}, "shares_at_the_fermi_level_percent": {"Zr 4d": 57, "Ti 3d": 22, "Pd 4d": 8, "the rest": 14}, "states_at_the_fermi_level_per_eV_per_atom_of_its_element": {"Zr 4d": 0.94, "Ti 3d": 0.72, "Pd 4d": 0.25}}, "ground_state": {"method": "r²SCAN", "program": "our DFT code", "energy_above_hull_meV_per_atom": 27, "magnetic_order": "antiferromagnetic"}, "notes_on_the_results": {"notes": ["Within 1.5 eV of the Fermi level the density of states, per eV and atom and averaged over about 0.1 eV, is highest (1.80) at −1.10 eV. It stays above half of that from −1.53 to −0.48 eV, which reaches beyond those 1.5 eV. Within 1.5 eV of the Fermi level it is lowest (0.63) at the upper end of that range.", "The remaining notes are on the crystal's structure and ground state.", "Only some starts reach its moments, and DFT often gives such a metal moments that the real one lacks, so this one's may not be real."]}, "run_times": {"this_property": ["Our DFT code, r²SCAN single point with density of states (8 atoms, 320 k-points, 1,960-point k-mesh for the density of states, spin-polarised): 23 s on 16 vCPUs (AMD EPYC)."]}}